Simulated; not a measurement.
{"film": "amorphous Ga₂O₃", "defect": "one H in an oxygen vacancy", "method": "Plane-wave PAW DFT in VASP 6.6.1, with the potentials In_d, Ga_d_GW, Zn, O and H, at 450 eV, in a periodic amorphous cell of about 72 metal atoms, made self-consistent at the one k-point (¼, ¼, ¼). Each run begins with a rough one in PBEsol, which in a charged cell gives a BRMIX warning, as it starts from neutral atoms. Every run is a single point at a structure that r²SCAN relaxed in our DFT code, in a cell that a learned potential had quenched. A defect's structure is a minimum from a search about one site. It needn't be the lowest there, nor its charge the stable one. The cell has one defect for about 100 O, and a uniform background cancels any charge. Its O are matched to the perfect film's by the least movement, which also names any vacant site, and a distance from the defect is from the nearest of that site and its H. r²SCAN and LAK are meta-GGAs, and HSE06 is a screened hybrid. A shift is a core electron's binding energy, as XPS sees it, less its element's mean in the perfect cell. An initial-state shift has no hole, and is that of the depth of r²SCAN's 1s level, for the metals too. A shift with the hole comes from the cost in total energy of taking an electron from one atom's O 1s, In 3d, Ga 2p or Zn 2p shell and out of the cell, while the valence electrons relax, without spin, and the atoms and the other core electrons are held. That cost less the 1s level's depth is set against its mean over eight O, or two atoms of that metal, drawn at random from the perfect cell, and the difference is added to the initial-state shift. A defect's cell is aligned with the perfect one on the levels of the half of the atoms that lie furthest from the defect. The atoms described are any hydroxyl's O, the nearest metal to any H on metal and, where electrons are trapped, the nearby metal or pair of metals whose spheres gain most s electrons in r²SCAN. Beside an H, those must also match the metals that hold the electrons in our DFT code. If that leaves no O or no metal, the most changed one is added, which is that within 4 Å whose 1s level the defect moves most, up or down. In, Ga and Zn count as bonded to O within 2.65, 2.35 and 2.5 Å, and to H within 2.45, 2.2 and 2.25, and H to O within 1.3.", "film's_making": "The film is modelled by 8 cubic, periodic and stoichiometric cells of 180 atoms, with no surface and no hydrogen of their own. A learned potential cooled each from a melt, at 10 K/ps from 1,900 to 700 K, at no pressure. r²SCAN relaxed the cells to zero pressure, though a cube keeps a shear stress of about 1 GPa, and aged them: it put a vacancy (neutral, and +2) or a proton at each O, or a hydride beside each metal atom, relaxed, undid that and relaxed again, and kept any form that was over 0.04 eV lower with no O–O or metal–metal bond. A wider search can still find lower ones. A sputtered or ALD film isn't made so, and its structure may differ.", "known_errors": "An initial-state shift can have the wrong sign beside a defect: in our first 450 or so defects, r²SCAN's hole added 0.4 to 1.0 eV at a hydroxyl, and took 0.3 to 1.0 eV from a metal with trapped electrons, 0.2 ± 0.1 from a hydride's metal and 0.1 ± 0.2 from an O beside a vacancy. Beside a charged defect that was alone, with no free carriers, the shifts would be roughly 0.2 eV higher for each positive charge and lower for each negative one, which can be 100% of them, and that isn't added. The few drawn atoms leave the zero of the shifts with a hole unsure by about 0.04 eV, or 8% of a shift of 0.5 eV. In five defects' cells, a cutoff of 600 eV or four k-points moved r²SCAN's shifts by at most 0.01 eV, or 2% of their mean size. Between gases, such shifts were within about 5% of those of PySCF with all electrons, though each metal had only two or three gases. No larger cell was tried, and no second code has repeated a film.", "lab_check": "Against hydroxyls' measured O 1s shifts in eight crystalline hydroxides and oxyhydroxides, r²SCAN's were 14% (0.16 eV) off on average, mostly too small, which passes our bar of 25%. LAK's and HSE06's were 12% off. In amorphous InGaZnO₄, ZnGa₂O₄ and ZnAl₂O₄, seven separations of O 1s from a metal's line, less the same in that metal's own oxide, were 92% (0.23 eV) off in r²SCAN, which misses that bar, though the sources themselves scatter by 0.1 to 0.3 eV. The shifts of metal–metal bonds in GaSe and InSe had the right sign and were 33% too small, but are too few for a test. No shift at a vacancy or a hydride was checked.", "series": "XPS shifts: single H atoms in oxygen vacancies in amorphous Ga₂O₃", "cell": {"name": "cell 5, site 136, from a later search", "atoms_with_no_defect": "Ga72 O108", "side_Å": 12.87, "film's_density_g/cm³": 5.26}, "charge": "−1", "hydrogen_is": "H on metal", "metals_about_the_vacant_site_in_the_perfect_film": "Ga3", "atoms_within_4_Å_of_the_defect_or_described_below,_by_their_numbers_in_this_cell,_xyz_in_Å": "the vacant site: -0.54 -0.63 -2.88; H 179: 0.00 0.00 0.00; Ga 36: 0.72 -1.42 -3.06; Ga 15: 0.72 -0.83 1.08; Ga 60: 0.13 1.04 -3.07; Ga 58: -2.57 -1.62 -3.28; O 103: 1.08 1.53 -1.40; Ga 33: 2.41 0.31 -1.00; O 156: -2.94 -0.54 -1.79; O 170: -1.51 1.85 -2.71; O 161: 2.58 -0.55 0.65; O 177: 0.03 -2.54 0.99; O 150: -1.50 -2.66 -4.47; O 172: 0.45 -3.27 -2.71; O 74: -0.70 1.02 -5.17; O 155: 0.49 -0.24 2.81; O 149: -2.16 1.89 0.01; O 100: 1.59 -1.40 -4.78; O 134: -2.64 -1.20 0.96; O 144: 2.38 -1.16 -2.15; Ga 45: -2.80 1.23 -1.53; O 84: -3.29 -0.74 -4.75; O 122: 1.68 1.63 -4.06; Ga 46: -0.30 1.43 3.12; Ga 16: -2.02 0.03 -5.94; O 104: -3.11 -2.93 -2.10; Ga 35: -1.64 -2.64 1.76; Ga 26: 2.43 0.20 -4.94; Ga 55: -0.43 -4.16 -4.09; O 73: 2.88 2.35 0.40; O 174: -2.14 1.31 2.79; Ga 5: 1.70 3.30 -0.78; Ga 7: -1.40 3.60 -0.07; O 110: 0.87 2.71 2.78", "about_this_form": ["Its H is bonded as at charge +1, and metals nearby trap the two further electrons. Except in Ga-rich films with no In, such forms nearly always lie over their site's form at +1 in HSE06, even with the Fermi level at the conduction edge."], "atoms": [{"line": "O 1s of atom 161", "is": "the most changed O within 4 Å", "neighbours_(and_how_many_O_each_metal_has)": "Ga at 1.87 Å (4 O), Ga at 1.93 Å (6 O), Ga at 1.94 Å (3 O)", "from_the_defect_Å": 2.72, "in_the_perfect_film": "Ga at 1.86 Å (4 O), Ga at 1.89 Å (4 O), Ga at 2.01 Å (6 O)", "moved_from_there_Å": 0.03, "initial-state_shift_in_r²SCAN_eV": -0.04, "of_which_the_change_from_the_perfect_film_eV": -0.59, "shift_with_the_hole_eV": {"r²SCAN": -0.15, "LAK": -0.14, "HSE06": -0.16}}, {"line": "Ga 2p of atom 15", "is": "the nearest metal to an H on metal", "neighbours": "O at 1.84, 1.84 and 1.94 Å; H at 1.54 Å; nearest metal Ga at 2.92 Å", "from_the_defect_Å": 1.54, "in_the_perfect_film": "O at 1.76, 1.82, 1.86 and 2.14 Å; nearest metal Ga at 2.94 Å", "moved_from_there_Å": 0.74, "initial-state_shift_in_r²SCAN_eV": -0.72, "of_which_the_change_from_the_perfect_film_eV": -0.75, "shift_with_the_hole_eV": {"r²SCAN": -0.81, "LAK": -0.85, "HSE06": -0.86}}, {"line": "Ga 2p of atom 36", "is": "a metal with a share of the trapped electrons", "neighbours": "O at 1.91, 1.91 and 1.92 Å; nearest metal Ga at 2.53 Å", "from_the_defect_Å": 1.49, "in_the_perfect_film": "O at 1.83, 1.84, 1.86 and 1.88 Å; nearest metal Ga at 3.00 Å", "moved_from_there_Å": 0.42, "s_electrons_gained_in_r²SCAN": 0.12, "initial-state_shift_in_r²SCAN_eV": 0.13, "of_which_the_change_from_the_perfect_film_eV": -0.13, "shift_with_the_hole_eV": {"r²SCAN": -0.31, "LAK": -0.32, "HSE06": -0.34}}, {"line": "Ga 2p of atom 60", "is": "a metal with a share of the trapped electrons", "neighbours": "O at 1.86, 1.94, 1.98 and 2.26 Å; nearest metal Ga at 2.53 Å", "from_the_defect_Å": 1.81, "in_the_perfect_film": "O at 1.83, 1.91, 1.92, 2.03 and 2.16 Å; nearest metal Ga at 3.13 Å", "moved_from_there_Å": 0.22, "s_electrons_gained_in_r²SCAN": 0.08, "initial-state_shift_in_r²SCAN_eV": 0.16, "of_which_the_change_from_the_perfect_film_eV": -0.1, "shift_with_the_hole_eV": {"r²SCAN": -0.29, "LAK": -0.31, "HSE06": -0.32}}], "other_atoms_within_4_Å": {"columns": "the atom (and its neighbours), its distance from the defect in Å, its initial-state shift in r²SCAN, and the change in that from the perfect film, in eV", "rows": ["Ga 58 (4 O, was 5 O) 2.30 0.71 0.68", "O 103 (Ga3) 2.34 -0.53 -0.39", "Ga 33 (4 O) 2.63 0.09 -0.32", "O 156 (Ga3) 2.64 0.36 0.57", "O 170 (Ga3) 2.67 0.03 0.11", "O 177 (Ga3, was Ga2) 2.72 -0.87 0.22", "O 150 (Ga3) 2.75 0.34 0.57", "O 172 (Ga3) 2.82 0.41 -0.07", "O 74 (Ga3) 2.83 -0.28 -0.14", "O 155 (Ga3) 2.86 -0.76 -0.36", "O 149 (Ga3) 2.87 -0.08 0.03", "O 100 (Ga3) 2.96 0.02 -0.32", "O 134 (Ga3) 3.06 -0.46 0.27", "O 144 (Ga3) 3.06 -0.02 -0.39", "Ga 45 (4 O) 3.23 0.05 0.28", "O 84 (Ga3) 3.32 0.56 0.30", "O 122 (Ga3) 3.38 0.12 -0.27", "Ga 46 (4 O) 3.45 -0.62 -0.03", "Ga 16 (4 O) 3.46 0.12 0.10", "O 104 (Ga3) 3.54 0.24 0.23", "Ga 35 (5 O) 3.57 -0.51 0.17", "Ga 26 (4 O) 3.71 0.21 -0.17", "Ga 55 (4 O) 3.73 0.19 0.05", "O 73 (Ga3) 3.74 0.32 -0.16", "O 174 (Ga3) 3.75 -0.19 0.11", "Ga 5 (5 O, was 4 O) 3.79 -0.23 -0.28", "Ga 7 (4 O) 3.86 -0.22 0.01", "O 110 (Ga2) 3.98 -1.08 0.01"]}, "initial-state_shifts_in_r²SCAN_of_the_cell's_107_O": {"mean_change_from_the_perfect_film_of_the_19_within_4_Å_eV": -0.01, "greatest_eV": {"here": 0.79, "at_the_same_sites_in_the_perfect_film": 1.3}, "number_over_+0.8_eV": {"here": 0, "at_the_same_sites_in_the_perfect_film": 1}}, "rough_addition_to_the_shifts_beside_the_defect_if_it_were_alone,_with_no_background_or_free_carriers,_as_a_point_charge_in_the_film's_calculated_static_permittivity_eV": -0.24, "mean_seconds_for_one_hole_on_16_vCPUs,_with_the_last_two_starting_from_r²SCAN's_orbitals": {"the start in PBEsol": 267, "r²SCAN": 339, "LAK": 336, "HSE06": 2663}, "run_times": ["r²SCAN ground state, with core levels and field gradients, in VASP, 2 runs (180 atoms): 426 to 764 s each on 16 vCPUs (AMD EPYC, Intel Xeon).", "single points with a core hole in r²SCAN, then LAK, then HSE06, in VASP, 4 runs (180 atoms): 3,147 to 3,991 s each on 16 vCPUs (AMD EPYC, Intel Xeon).", "LAK ground state, with core levels and field gradients, in VASP (180 atoms): 616 s on 16 vCPUs (Intel Xeon).", "HSE06 ground state, with core levels and field gradients, in VASP (180 atoms): 2,689 s on 16 vCPUs (AMD EPYC)."]}